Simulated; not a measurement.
{"formula": "Fe", "space_group": "Fd-3m", "property": "optical response and colour of a metal", "method": {"name": "r²SCAN", "program": "dft", "known_error": "In our tests on 21 metals, its reflectance near 633 nm missed the measured one by 4 percentage points in the median, but by 19 to 28 in copper, TiN and AuAl₂, and in an earlier test by 38 in VN."}, "notes": ["The spectrum is that of independent particles, without local fields or spin–orbit coupling. The free electrons' damping isn't calculated, but taken as 0.1 eV. The transitions between bands are smeared by 0.1 eV, and their lifetimes, which would smooth peaks and dips, are left out.", "A reflectance is a flat surface's at normal incidence, and the colour is that of its mirror reflection in daylight. They and ε are means over polarisations. The film is free-standing and has that mean ε, and the sunlight is AM1.5G. The sphere is far smaller than the wavelength, and a value for a range is a mean over photon energy. The dip is the lowest clear local minimum from 390 to 750 nm, and its place is only rough.", "These are the figures of the magnetic order that is given, and can change much with that order. The plasma energy and colour can be far off if the moments are false.", "The lowest plasmon is taken as the first energy at which ε₁ rises through zero with an ε₂ under 2, or under 5 if that zero is sharp. The strongest peak of energy loss can lie far higher. Over 8 eV ε₁ often grazes zero, so the plasmon can be many eV wide, and another zero could have counted. Its energy hasn't been tested against measurement.", "The remaining notes are on the crystal's structure and ground state.", "r²SCAN can give a metal moments that are too large, or that the real one lacks, and can choose the wrong order."], "caution": "The crystal's structure or ground state is in some doubt; see the notes after the results.", "values": {"unscreened_plasma_energy_of_free_electrons_eV": 5.29, "lowest_plasmon_eV": 9.18, "interband_onset_eV": null, "reflectance_percent": {"450 nm": 47, "550 nm": 59, "633 nm": 64, "650 nm": 64}, "permittivity_at_633_nm": {"ε1": -7.6, "ε2": 27}, "dip_in_reflectance": {"wavelength_nm": 430, "reflectance_percent": 46}, "interband_ε2": {"0.5 eV": 30, "0.75 eV": 27, "1 eV": 34, "1.25 eV": 26, "1.5 eV": 29, "2 eV": 25, "3 eV": 16, "5 eV": 5.4}, "plasmonic_quality_−ε1/ε2_at_633_nm": 0.29, "colour_CIELAB": {"L*": 81, "a*": 4, "b*": 11, "C*": 12}, "sunlight_absorbed_by_an_opaque_piece_percent": 39, "daylight_through_a_10_nm_film_percent": 25, "absorption_of_a_small_sphere_in_water_um2_per_um3": {"400 to 700 nm": 15, "700 to 1350 nm": 4.7}, "mean_interband_ε2_from_800_to_2500_nm": 29}, "measured": ["Measured on Fe (Im-3m): plasma energy 3.94 eV (from infrared Drude fit, optical).", "Measured on Fe (Im-3m): plasma energy 4.09 eV (Drude fit by eye to infrared optical constants).", "Measured on Fe (Im-3m): plasma energy 4.1 eV."], "structure": {"origin_choice": 2, "cell": {"a": 6.66}, "sites": [["Fe", "8a", 0.125, 0.125, 0.125], ["Fe", "16d", 0.5, 0.5, 0.5]], "relaxed_in": "r²SCAN", "starting_structure": "a calculated one from the Alexandria database"}, "ground_state": {"method": "r²SCAN", "program": "dft", "energy_above_hull_meV_per_atom": 128, "magnetic_order": "ferromagnetic"}, "notes_on_the_results": {"notes": ["The mean ε₁ first rises through zero at 1.35 eV, but with an ε₂ of 26 that is too damped to count as a plasmon. The lowest zero that is sharp, or has little loss, is the plasmon at 9.18 eV.", "Up to 8 eV, the mean ε₂ of the transitions between bands has local peaks of 20 at 3.2 eV and 5.0 at 7.5 eV. It is already over 1 at 0.3 eV, the lowest energy that is looked at, so no onset is given. A clear window, in which it stays under 1 just above the plasmon, is looked for only where the plasmon lies under 5 eV.", "Between 0.5 and 5 eV, a small sphere of it in water absorbs with its most prominent peak at 2.39 eV, where its cross-section for each volume is 19 μm² per μm³ and ε is −2.2 + 13i. By 5 eV that cross-section has risen further, to 93. The sphere's plasmon needs ε₁ near −3.5 and a small ε₂.", "The remaining notes are on the crystal's structure and ground state.", "Another structure of this formula, a measured one (COD 9006587) in space group Im-3m, lies 128 meV per atom below the crystal."]}, "run_times": {"this_property": ["r²SCAN single point with independent-particle optics (6 atoms, 11×11×11 k-mesh, 113 bands, k·p interpolation between the k-points, spin-polarised): 2.2 min on 4 vCPUs (Intel Xeon)."]}}